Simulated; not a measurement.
{"material": "amorphous Sc₀.₆Zr₀.₄O₁.₄₆N₀.₁₆ on GaN", "family": "amorphous insulators on GaN and silicon carbide", "design": {"channel": "GaN", "host": "Sc", "guest": "Zr", "share": 0.4, "nitrogen": 0.1}, "what": "one periodic stack of amorphous Sc₀.₆Zr₀.₄O₁.₄₆N₀.₁₆ and GaN(0001), with two interfaces", "formula": "Ga120Sc26Zr17H18N128O70", "method": "Quenched from the melt with the learned potential PET-MAD, and partly relaxed in r²SCAN with the channel's inner planes held. The barriers use this stack's line-up, HSE06 edges for the channel, and dielectric-dependent PBE0 edges for the vibrating glass. The channel is two mirrored halves, whose backs are capped with hydrogen and face each other across a gap.", "check_against_measurements": {"summary": "Barriers for holes were compared with 18 photoemission values from three groups, mostly of simple oxides on GaN. A change of insulator within one group's values was 0.63 eV off, against 1.03 eV for predicting no change, but among the metal oxides alone it was hardly better than predicting no change. Barriers for electrons failed the same check (1.6 eV off, no better than no change), and oxynitrides, the interface's own dipole and the other properties are unchecked.", "properties": {"barrier for holes": {"bar": "missed, with an error in a change of 0.63 eV, where 0.5 was allowed and predicting no change gives 1.03", "least_change_taken_as_resolved": "0.65 eV"}}, "failed": {"barrier for electrons": "an error in a change of 1.63 eV, against a bar of 0.50 and 1.60 for predicting no change"}}, "known_limit": "Against 12 measured cases on GaN and SiC, ten of this method's conduction edges were within about 0.8 eV, as often high as low. MgO's was about 3 eV too low, and that of an oxide of Al and Ti 1.5 eV too high. So a change in the barrier for electrons between insulators was no better than predicting none.", "caveats": ["By our own rule, a cell is partly crystallised if its cations' strongest Bragg peak is over half a perfect crystal's. Glassy ones have 0.15 to 0.4 of it, and some lie between.", "The hybrid's gaps of these glasses can miss those of real films by about 2 eV either way. Silica's is 9.9 eV against a measured 8.9 (Afanas'ev and Stesmans, 2000), and MgO's barriers on GaN are 2.3 eV for holes and 0.1 for electrons, against a measured 1.2 and 2.8 (Supardan and colleagues, 2019)."], "quench_ps": 13.8, "partly_crystallised": false, "strongest_bragg_peak_of_the_cations": 0.247, "barriers_ev": {"electrons": 1.592, "holes": 0.012}, "r2scan_gap_at_one_k_point_ev": 1.672, "largest_force_left_ev_angstrom": 0.215, "structure_from_learned_potential": {"lattice_angstrom": [[9.567, 5.524, 0.0], [-9.567, 5.524, 0.0], [0.0, 0.0, 46.684]], "sites_fractional": [["Ga", 0.0055, 0.5015, 0.6024], ["Ga", 0.166, 0.8394, 0.5992], ["Ga", 0.996, 0.0022, 0.5991], ["Ga", 0.1652, 0.3286, 0.6037], ["Ga", 0.3378, 0.6789, 0.6], ["Ga", 0.3331, 0.1657, 0.6029], ["Ga", 0.4982, 0.501, 0.5931], ["Ga", 0.6631, 0.8308, 0.6012], ["Ga", 0.5164, 0.0071, 0.6027], ["Ga", 0.6751, 0.3382, 0.6012], ["Ga", 0.8354, 0.6733, 0.5986], ["Ga", 0.8073, 0.1499, 0.6035], ["N", 0.167, 0.6699, 0.5867], ["N", 0.3423, 0.0038, 0.5892], ["N", 0.1687, 0.1679, 0.5877], ["N", 0.3295, 0.5022, 0.5886], ["N", 0.5045, 0.8382, 0.5857], ["N", 0.5024, 0.3345, 0.5886], ["N", 0.666, 0.6667, 0.5857], ["N", 0.8264, 0.998, 0.5871], ["N", 0.6657, 0.1753, 0.5849], ["N", 0.8395, 0.5065, 0.5875], ["N", 0.9995, 0.8376, 0.5854], ["N", 0.9924, 0.3235, 0.5907], ["Ga", 0.1661, 0.6668, 0.5452], ["Ga", 0.336, 0.0008, 0.5463], ["Ga", 0.1673, 0.1672, 0.5457], ["Ga", 0.3303, 0.5002, 0.545], ["Ga", 0.501, 0.8348, 0.5449], ["Ga", 0.5007, 0.331, 0.5451], ["Ga", 0.6683, 0.6688, 0.5439], ["Ga", 0.8319, 0.0003, 0.5454], ["Ga", 0.6668, 0.1672, 0.5445], ["Ga", 0.8345, 0.5003, 0.5456], ["Ga", 0.0003, 0.834, 0.5443], ["Ga", 0.9978, 0.3309, 0.5471], ["N", 0.0, 0.5, 0.5317], ["N", 0.1667, 0.8333, 0.5317], ["N", 0.0, 0.0, 0.5317], ["N", 0.1667, 0.3333, 0.5317], ["N", 0.3333, 0.6667, 0.5317], ["N", 0.3333, 0.1667, 0.5317], ["N", 0.5, 0.5, 0.5317], ["N", 0.6667, 0.8333, 0.5317], ["N", 0.5, 0.0, 0.5317], ["N", 0.6667, 0.3333, 0.5317], ["N", 0.8333, 0.6667, 0.5317], ["N", 0.8333, 0.1667, 0.5317], ["Ga", 0.0, 0.5, 0.4897], ["Ga", 0.1667, 0.8333, 0.4897], ["Ga", 0.0, 0.0, 0.4897], ["Ga", 0.1667, 0.3333, 0.4897], ["Ga", 0.3333, 0.6667, 0.4897], ["Ga", 0.3333, 0.1667, 0.4897], ["Ga", 0.5, 0.5, 0.4897], ["Ga", 0.6667, 0.8333, 0.4897], ["Ga", 0.5, 0.0, 0.4897], ["Ga", 0.6667, 0.3333, 0.4897], ["Ga", 0.8333, 0.6667, 0.4897], ["Ga", 0.8333, 0.1667, 0.4897], ["N", 0.1667, 0.6667, 0.476], ["N", 0.3333, 1.0, 0.476], ["N", 0.1667, 0.1667, 0.476], ["N", 0.3333, 0.5, 0.476], ["N", 0.5, 0.8333, 0.476], ["N", 0.5, 0.3333, 0.476], ["N", 0.6667, 0.6667, 0.476], ["N", 0.8333, 1.0, 0.476], ["N", 0.6667, 0.1667, 0.476], ["N", 0.8333, 0.5, 0.476], ["N", 0.0, 0.8333, 0.476], ["N", 1.0, 0.3333, 0.476], ["Ga", 0.1667, 0.6667, 0.4341], ["Ga", 0.3333, 1.0, 0.4341], ["Ga", 0.1667, 0.1667, 0.4341], ["Ga", 0.3333, 0.5, 0.4341], ["Ga", 0.5, 0.8333, 0.4341], ["Ga", 0.5, 0.3333, 0.4341], ["Ga", 0.6667, 0.6667, 0.4341], ["Ga", 0.8333, 1.0, 0.4341], ["Ga", 0.6667, 0.1667, 0.4341], ["Ga", 0.8333, 0.5, 0.4341], ["Ga", 0.0, 0.8333, 0.4341], ["Ga", 1.0, 0.3333, 0.4341], ["N", 0.0, 0.5, 0.4204], ["N", 0.1667, 0.8333, 0.4204], ["N", 0.0, 0.0, 0.4204], ["N", 0.1667, 0.3333, 0.4204], ["N", 0.3333, 0.6667, 0.4204], ["N", 0.3333, 0.1667, 0.4204], ["N", 0.5, 0.5, 0.4204], ["N", 0.6667, 0.8333, 0.4204], ["N", 0.5, 0.0, 0.4204], ["N", 0.6667, 0.3333, 0.4204], ["N", 0.8333, 0.6667, 0.4204], ["N", 0.8333, 0.1667, 0.4204], ["Ga", 0.0, 0.5, 0.3785], ["Ga", 0.1667, 0.8333, 0.3785], ["Ga", 0.0, 0.0, 0.3785], ["Ga", 0.1667, 0.3333, 0.3785], ["Ga", 0.3333, 0.6667, 0.3785], ["Ga", 0.3333, 0.1667, 0.3785], ["Ga", 0.5, 0.5, 0.3785], ["Ga", 0.6667, 0.8333, 0.3785], ["Ga", 0.5, 0.0, 0.3785], ["Ga", 0.6667, 0.3333, 0.3785], ["Ga", 0.8333, 0.6667, 0.3785], ["Ga", 0.8333, 0.1667, 0.3785], ["N", 0.1667, 0.6667, 0.3648], ["N", 0.3333, 1.0, 0.3648], ["N", 0.1667, 0.1667, 0.3648], ["N", 0.3333, 0.5, 0.3648], ["N", 0.5, 0.8333, 0.3648], ["N", 0.5, 0.3333, 0.3648], ["N", 0.6667, 0.6667, 0.3648], ["N", 0.8333, 1.0, 0.3648], ["N", 0.6667, 0.1667, 0.3648], ["N", 0.8333, 0.5, 0.3648], ["N", 0.0, 0.8333, 0.3648], ["N", 1.0, 0.3333, 0.3648], ["H", 0.3333, 1.0, 0.3429], ["H", 0.1667, 0.1667, 0.3429], ["H", 0.3333, 0.5, 0.3429], ["H", 0.5, 0.8333, 0.3429], ["H", 0.6667, 0.6667, 0.3429], ["H", 0.6667, 0.1667, 0.3429], ["H", 0.8333, 0.5, 0.3429], ["H", 0.0, 0.8333, 0.3429], ["H", 1.0, 0.3333, 0.3429], ["Ga", 0.0025, 0.4964, 0.0065], ["Ga", 0.1716, 0.8339, 0.9992], ["Ga", 0.004, 0.9983, 0.0028], ["Ga", 0.1682, 0.3297, 0.9978], ["Ga", 0.3356, 0.6585, 0.9954], ["Ga", 0.3342, 0.1637, 0.9999], ["Ga", 0.4987, 0.4954, 0.998], ["Ga", 0.6672, 0.8328, 0.0024], ["Ga", 0.5011, 0.9988, 0.9995], ["Ga", 0.6609, 0.3254, 0.9983], ["Ga", 0.8328, 0.6658, 0.0077], ["Ga", 0.8327, 0.158, 0.9958], ["N", 0.1702, 0.6643, 0.0126], ["N", 0.3351, 0.9988, 0.0144], ["N", 0.1688, 0.167, 0.0141], ["N", 0.3335, 0.4962, 0.0128], ["N", 0.4964, 0.8279, 0.0131], ["N", 0.5012, 0.3321, 0.0136], ["N", 0.6642, 0.6614, 0.0145], ["N", 0.8361, 0.9987, 0.0146], ["N", 0.6708, 0.1654, 0.0129], ["N", 0.8321, 0.4956, 0.0123], ["N", 0.003, 0.8287, 0.0148], ["N", 0.9979, 0.3267, 0.0125], ["Ga", 0.17, 0.6686, 0.0555], ["Ga", 0.3346, 0.0009, 0.0556], ["Ga", 0.1683, 0.1681, 0.0557], ["Ga", 0.3333, 0.4999, 0.0545], ["Ga", 0.4984, 0.8326, 0.055], ["Ga", 0.4998, 0.3334, 0.0552], ["Ga", 0.6638, 0.6655, 0.0566], ["Ga", 0.8335, 0.0007, 0.0559], ["Ga", 0.6675, 0.1659, 0.0547], ["Ga", 0.8316, 0.4973, 0.0568], ["Ga", 0.0024, 0.8346, 0.0569], ["Ga", 0.9996, 0.3293, 0.0555], ["N", 0.0, 0.5, 0.0693], ["N", 0.1667, 0.8333, 0.0693], ["N", 0.0, 0.0, 0.0693], ["N", 0.1667, 0.3333, 0.0693], ["N", 0.3333, 0.6667, 0.0693], ["N", 0.3333, 0.1667, 0.0693], ["N", 0.5, 0.5, 0.0693], ["N", 0.6667, 0.8333, 0.0693], ["N", 0.5, 0.0, 0.0693], ["N", 0.6667, 0.3333, 0.0693], ["N", 0.8333, 0.6667, 0.0693], ["N", 0.8333, 0.1667, 0.0693], ["Ga", 0.0, 0.5, 0.1113], ["Ga", 0.1667, 0.8333, 0.1113], ["Ga", 0.0, 0.0, 0.1113], ["Ga", 0.1667, 0.3333, 0.1113], ["Ga", 0.3333, 0.6667, 0.1113], ["Ga", 0.3333, 0.1667, 0.1113], ["Ga", 0.5, 0.5, 0.1113], ["Ga", 0.6667, 0.8333, 0.1113], ["Ga", 0.5, 0.0, 0.1113], ["Ga", 0.6667, 0.3333, 0.1113], ["Ga", 0.8333, 0.6667, 0.1113], ["Ga", 0.8333, 0.1667, 0.1113], ["N", 0.1667, 0.6667, 0.125], ["N", 0.3333, 1.0, 0.125], ["N", 0.1667, 0.1667, 0.125], ["N", 0.3333, 0.5, 0.125], ["N", 0.5, 0.8333, 0.125], ["N", 0.5, 0.3333, 0.125], ["N", 0.6667, 0.6667, 0.125], ["N", 0.8333, 1.0, 0.125], ["N", 0.6667, 0.1667, 0.125], ["N", 0.8333, 0.5, 0.125], ["N", 0.0, 0.8333, 0.125], ["N", 1.0, 0.3333, 0.125], ["Ga", 0.1667, 0.6667, 0.1669], ["Ga", 0.3333, 1.0, 0.1669], ["Ga", 0.1667, 0.1667, 0.1669], ["Ga", 0.3333, 0.5, 0.1669], ["Ga", 0.5, 0.8333, 0.1669], ["Ga", 0.5, 0.3333, 0.1669], ["Ga", 0.6667, 0.6667, 0.1669], ["Ga", 0.8333, 1.0, 0.1669], ["Ga", 0.6667, 0.1667, 0.1669], ["Ga", 0.8333, 0.5, 0.1669], ["Ga", 0.0, 0.8333, 0.1669], ["Ga", 1.0, 0.3333, 0.1669], ["N", 0.0, 0.5, 0.1806], ["N", 0.1667, 0.8333, 0.1806], ["N", 0.0, 0.0, 0.1806], ["N", 0.1667, 0.3333, 0.1806], ["N", 0.3333, 0.6667, 0.1806], ["N", 0.3333, 0.1667, 0.1806], ["N", 0.5, 0.5, 0.1806], ["N", 0.6667, 0.8333, 0.1806], ["N", 0.5, 0.0, 0.1806], ["N", 0.6667, 0.3333, 0.1806], ["N", 0.8333, 0.6667, 0.1806], ["N", 0.8333, 0.1667, 0.1806], ["Ga", 0.0, 0.5, 0.2225], ["Ga", 0.1667, 0.8333, 0.2225], ["Ga", 0.0, 0.0, 0.2225], ["Ga", 0.1667, 0.3333, 0.2225], ["Ga", 0.3333, 0.6667, 0.2225], ["Ga", 0.3333, 0.1667, 0.2225], ["Ga", 0.5, 0.5, 0.2225], ["Ga", 0.6667, 0.8333, 0.2225], ["Ga", 0.5, 0.0, 0.2225], ["Ga", 0.6667, 0.3333, 0.2225], ["Ga", 0.8333, 0.6667, 0.2225], ["Ga", 0.8333, 0.1667, 0.2225], ["N", 0.1667, 0.6667, 0.2362], ["N", 0.3333, 1.0, 0.2362], ["N", 0.1667, 0.1667, 0.2362], ["N", 0.3333, 0.5, 0.2362], ["N", 0.5, 0.8333, 0.2362], ["N", 0.5, 0.3333, 0.2362], ["N", 0.6667, 0.6667, 0.2362], ["N", 0.8333, 1.0, 0.2362], ["N", 0.6667, 0.1667, 0.2362], ["N", 0.8333, 0.5, 0.2362], ["N", 0.0, 0.8333, 0.2362], ["N", 1.0, 0.3333, 0.2362], ["H", 0.3333, 1.0, 0.2581], ["H", 0.1667, 0.1667, 0.2581], ["H", 0.3333, 0.5, 0.2581], ["H", 0.5, 0.8333, 0.2581], ["H", 0.6667, 0.6667, 0.2581], ["H", 0.6667, 0.1667, 0.2581], ["H", 0.8333, 0.5, 0.2581], ["H", 0.0, 0.8333, 0.2581], ["H", 1.0, 0.3333, 0.2581], ["N", 0.6495, 0.0508, 0.636], ["Zr", 0.6607, 0.6634, 0.6695], ["O", 0.3133, 0.8583, 0.852], ["O", 0.6153, 0.4594, 0.9044], ["O", 0.8312, 0.8146, 0.6908], ["O", 0.5026, 0.8353, 0.9139], ["O", 0.2116, 0.0736, 0.788], ["O", 0.8054, 0.1795, 0.7733], ["O", 0.3622, 0.8982, 0.6787], ["O", 0.7246, 0.349, 0.6399], ["O", 0.8129, 0.0111, 0.7283], ["O", 0.2504, 0.1077, 0.8503], ["O", 0.4843, 0.9693, 0.7839], ["Sc", 0.6748, 0.1684, 0.9381], ["O", 0.1169, 0.2514, 0.8206], ["Zr", 0.8584, 0.9739, 0.941], ["O", 0.632, 0.8827, 0.8292], ["O", 0.6224, 0.7682, 0.6388], ["Sc", 0.8738, 0.3887, 0.7657], ["O", 0.5435, 0.097, 0.8429], ["O", 0.3577, 0.434, 0.844], ["Zr", 0.5401, 0.6999, 0.9322], ["O", 0.12, 0.7372, 0.7929], ["O", 0.0122, 0.9793, 0.9639], ["Sc", 0.6995, 0.1963, 0.6694], ["Sc", 0.742, 0.5822, 0.7769], ["Sc", 0.0871, 0.4039, 0.6686], ["Zr", 0.3726, 0.0582, 0.8775], ["O", 0.0281, 0.5578, 0.7408], ["O", 0.9301, 0.9478, 0.8555], ["O", 0.5539, 0.1501, 0.7426], ["Sc", 0.6439, 0.2903, 0.8237], ["Sc", 0.2159, 0.4677, 0.8236], ["O", 0.0682, 0.4461, 0.7887], ["Sc", 0.588, 0.4007, 0.717], ["O", 0.0203, 0.7118, 0.6841], ["O", 0.37, 0.271, 0.7221], ["Zr", 0.9568, 0.5831, 0.8274], ["O", 0.9024, 0.2493, 0.6841], ["Sc", 0.8614, 0.5367, 0.6564], ["N", 0.34, 0.6498, 0.9546], ["Sc", 0.974, 0.1579, 0.7901], ["O", 0.2208, 0.5916, 0.6869], ["Sc", 0.9832, 0.393, 0.8821], ["O", 0.5388, 0.3418, 0.8514], ["O", 0.4859, 0.2543, 0.7964], ["Zr", 0.035, 0.8721, 0.7838], ["Sc", 0.4814, 0.6314, 0.7758], ["O", 0.7452, 0.8015, 0.913], ["Zr", 0.4243, 0.0542, 0.7076], ["O", 0.6351, 0.6476, 0.7994], ["Sc", 0.3884, 0.0755, 0.7717], ["Zr", 0.0133, 0.8968, 0.6665], ["O", 0.5423, 0.2383, 0.6867], ["Sc", 0.7396, 0.8015, 0.7324], ["O", 0.1239, 0.5558, 0.9066], ["O", 0.3436, 0.4034, 0.7867], ["O", 0.8261, 0.399, 0.8531], ["O", 0.8185, 0.3099, 0.9076], ["Sc", 0.5335, 0.8745, 0.664], ["O", 0.5365, 0.1702, 0.9056], ["O", 0.6876, 0.8208, 0.9638], ["O", 0.7568, 0.4511, 0.7416], ["Zr", 0.1935, 0.7247, 0.6617], ["Sc", 0.1855, 0.009, 0.9359], ["O", 0.5941, 0.5739, 0.7413], ["Sc", 0.683, 0.3456, 0.8862], ["O", 0.603, 0.0293, 0.701], ["O", 0.8182, 0.6751, 0.6388], ["O", 0.1909, 0.3353, 0.6436], ["N", 0.8953, 0.76, 0.751], ["O", 0.8984, 0.7268, 0.8122], ["Sc", 0.9865, 0.1491, 0.7093], ["O", 0.2912, 0.1734, 0.904], ["O", 0.3593, 0.7442, 0.6371], ["Zr", 0.299, 0.2702, 0.6748], ["O", 0.3316, 0.1682, 0.9607], ["Sc", 0.5242, 0.506, 0.8715], ["O", 0.6452, 0.3141, 0.9588], ["N", 0.3114, 0.5519, 0.7448], ["O", 0.7033, 0.679, 0.8597], ["O", 0.5055, 0.0044, 0.9602], ["Zr", 0.6506, 0.0273, 0.7487], ["Sc", 0.1197, 0.138, 0.8788], ["Zr", 0.332, 0.2609, 0.8203], ["O", 0.743, 0.5368, 0.6897], ["O", 0.0131, 0.986, 0.9091], ["O", 0.5607, 0.7462, 0.6937], ["Sc", 0.3731, 0.5761, 0.7039], ["O", 0.1153, 0.0784, 0.6892], ["Sc", 0.9148, 0.6319, 0.722], ["O", 0.9081, 0.9595, 0.7934], ["Zr", 0.2664, 0.3433, 0.7477], ["O", 0.9642, 0.9852, 0.6374], ["O", 0.5076, 0.4975, 0.9586], ["Zr", 0.2238, 0.4662, 0.9272], ["Zr", 0.1903, 0.6251, 0.7688], ["O", 0.4076, 0.5302, 0.9055], ["O", 0.4696, 0.4778, 0.6792], ["O", 0.1082, 0.5414, 0.8472], ["Sc", 0.484, 0.3267, 0.9366], ["O", 0.332, 0.1837, 0.6418], ["N", 0.8047, 0.4531, 0.7985], ["Zr", 0.4734, 0.904, 0.8246], ["O", 0.2791, 0.9567, 0.7379], ["O", 0.1892, 0.3454, 0.7008], ["Sc", 0.3541, 0.8434, 0.9384], ["O", 0.1902, 0.8517, 0.9608], ["Zr", 0.8797, 0.8004, 0.8826], ["Sc", 0.1739, 0.7266, 0.8801], ["O", 0.0938, 0.2997, 0.892], ["O", 0.0637, 0.207, 0.7504], ["O", 0.5942, 0.8256, 0.7559], ["N", 0.8227, 0.1258, 0.9558], ["N", 0.2525, 0.901, 0.9054], ["O", 0.344, 0.6647, 0.8016], ["N", 0.0374, 0.5295, 0.6424], ["Sc", 0.7662, 0.8166, 0.8246], ["O", 0.1393, 0.8548, 0.6382], ["O", 0.9829, 0.6935, 0.8678], ["O", 0.1576, 0.335, 0.9589]]}, "structure_after_r2scan": {"lattice_angstrom": [[9.567, 5.524, 0.0], [-9.567, 5.524, 0.0], [0.0, 0.0, 46.684]], "sites_fractional": [["Ga", 0.0076, 0.5054, 0.6034], ["Ga", 0.1665, 0.842, 0.5999], ["Ga", 0.9963, 0.0041, 0.5993], ["Ga", 0.165, 0.3319, 0.6037], ["Ga", 0.3388, 0.6832, 0.6006], ["Ga", 0.3341, 0.168, 0.6038], ["Ga", 0.4989, 0.5034, 0.5941], ["Ga", 0.6637, 0.8333, 0.6008], ["Ga", 0.5175, 0.0093, 0.6031], ["Ga", 0.6773, 0.3407, 0.6016], ["Ga", 0.8357, 0.6751, 0.5984], ["Ga", 0.8074, 0.1514, 0.6041], ["N", 0.1681, 0.6733, 0.5868], ["N", 0.3427, 0.0063, 0.5894], ["N", 0.1697, 0.1705, 0.588], ["N", 0.3305, 0.5055, 0.5888], ["N", 0.5053, 0.8408, 0.5856], ["N", 0.5034, 0.3368, 0.5889], ["N", 0.6663, 0.6687, 0.5856], ["N", 0.8271, 0.0004, 0.5869], ["N", 0.6669, 0.1775, 0.5849], ["N", 0.841, 0.509, 0.5875], ["N", 0.0003, 0.8399, 0.5855], ["N", 0.9929, 0.3266, 0.591], ["Ga", 0.166, 0.6672, 0.5456], ["Ga", 0.3362, 0.0012, 0.5467], ["Ga", 0.1675, 0.1675, 0.546], ["Ga", 0.3304, 0.5006, 0.5454], ["Ga", 0.5009, 0.8351, 0.545], ["Ga", 0.5008, 0.3313, 0.5456], ["Ga", 0.6681, 0.6688, 0.544], ["Ga", 0.832, 0.0007, 0.5455], ["Ga", 0.6669, 0.1674, 0.5447], ["Ga", 0.8349, 0.5006, 0.5458], ["Ga", 0.0006, 0.8344, 0.5445], ["Ga", 0.9974, 0.3313, 0.5475], ["N", 0.0, 0.5, 0.5317], ["N", 0.1667, 0.8333, 0.5317], ["N", 0.0, 0.0, 0.5317], ["N", 0.1667, 0.3333, 0.5317], ["N", 0.3333, 0.6667, 0.5317], ["N", 0.3333, 0.1667, 0.5317], ["N", 0.5, 0.5, 0.5317], ["N", 0.6667, 0.8333, 0.5317], ["N", 0.5, 0.0, 0.5317], ["N", 0.6667, 0.3333, 0.5317], ["N", 0.8333, 0.6667, 0.5317], ["N", 0.8333, 0.1667, 0.5317], ["Ga", 0.0, 0.5, 0.4897], ["Ga", 0.1667, 0.8333, 0.4897], ["Ga", 0.0, 0.0, 0.4897], ["Ga", 0.1667, 0.3333, 0.4897], ["Ga", 0.3333, 0.6667, 0.4897], ["Ga", 0.3333, 0.1667, 0.4897], ["Ga", 0.5, 0.5, 0.4897], ["Ga", 0.6667, 0.8333, 0.4897], ["Ga", 0.5, 0.0, 0.4897], ["Ga", 0.6667, 0.3333, 0.4897], ["Ga", 0.8333, 0.6667, 0.4897], ["Ga", 0.8333, 0.1667, 0.4897], ["N", 0.1667, 0.6667, 0.476], ["N", 0.3333, 1.0, 0.476], ["N", 0.1667, 0.1667, 0.476], ["N", 0.3333, 0.5, 0.476], ["N", 0.5, 0.8333, 0.476], ["N", 0.5, 0.3333, 0.476], ["N", 0.6667, 0.6667, 0.476], ["N", 0.8333, 1.0, 0.476], ["N", 0.6667, 0.1667, 0.476], ["N", 0.8333, 0.5, 0.476], ["N", 0.0, 0.8333, 0.476], ["N", 1.0, 0.3333, 0.476], ["Ga", 0.1667, 0.6667, 0.4341], ["Ga", 0.3333, 1.0, 0.4341], ["Ga", 0.1667, 0.1667, 0.4341], ["Ga", 0.3333, 0.5, 0.4341], ["Ga", 0.5, 0.8333, 0.4341], ["Ga", 0.5, 0.3333, 0.4341], ["Ga", 0.6667, 0.6667, 0.4341], ["Ga", 0.8333, 1.0, 0.4341], ["Ga", 0.6667, 0.1667, 0.4341], ["Ga", 0.8333, 0.5, 0.4341], ["Ga", 0.0, 0.8333, 0.4341], ["Ga", 1.0, 0.3333, 0.4341], ["N", 0.0, 0.5, 0.4204], ["N", 0.1667, 0.8333, 0.4204], ["N", 0.0, 0.0, 0.4204], ["N", 0.1667, 0.3333, 0.4204], ["N", 0.3333, 0.6667, 0.4204], ["N", 0.3333, 0.1667, 0.4204], ["N", 0.5, 0.5, 0.4204], ["N", 0.6667, 0.8333, 0.4204], ["N", 0.5, 0.0, 0.4204], ["N", 0.6667, 0.3333, 0.4204], ["N", 0.8333, 0.6667, 0.4204], ["N", 0.8333, 0.1667, 0.4204], ["Ga", 0.0, 0.5, 0.3785], ["Ga", 0.1667, 0.8333, 0.3785], ["Ga", 0.0, 0.0, 0.3785], ["Ga", 0.1667, 0.3333, 0.3785], ["Ga", 0.3333, 0.6667, 0.3785], ["Ga", 0.3333, 0.1667, 0.3785], ["Ga", 0.5, 0.5, 0.3785], ["Ga", 0.6667, 0.8333, 0.3785], ["Ga", 0.5, 0.0, 0.3785], ["Ga", 0.6667, 0.3333, 0.3785], ["Ga", 0.8333, 0.6667, 0.3785], ["Ga", 0.8333, 0.1667, 0.3785], ["N", 0.1667, 0.6667, 0.3648], ["N", 0.3333, 1.0, 0.3648], ["N", 0.1667, 0.1667, 0.3648], ["N", 0.3333, 0.5, 0.3648], ["N", 0.5, 0.8333, 0.3648], ["N", 0.5, 0.3333, 0.3648], ["N", 0.6667, 0.6667, 0.3648], ["N", 0.8333, 1.0, 0.3648], ["N", 0.6667, 0.1667, 0.3648], ["N", 0.8333, 0.5, 0.3648], ["N", 0.0, 0.8333, 0.3648], ["N", 1.0, 0.3333, 0.3648], ["H", 0.3333, 1.0, 0.3429], ["H", 0.1667, 0.1667, 0.3429], ["H", 0.3333, 0.5, 0.3429], ["H", 0.5, 0.8333, 0.3429], ["H", 0.6667, 0.6667, 0.3429], ["H", 0.6667, 0.1667, 0.3429], ["H", 0.8333, 0.5, 0.3429], ["H", 0.0, 0.8333, 0.3429], ["H", 1.0, 0.3333, 0.3429], ["Ga", 0.0005, 0.4947, 0.006], ["Ga", 0.169, 0.8314, 0.9995], ["Ga", 0.0006, 0.9961, 0.0026], ["Ga", 0.1656, 0.3276, 0.9982], ["Ga", 0.333, 0.6555, 0.9953], ["Ga", 0.3304, 0.1602, 0.9996], ["Ga", 0.4959, 0.492, 0.9978], ["Ga", 0.6642, 0.8295, 0.0023], ["Ga", 0.4972, 0.9951, 0.9998], ["Ga", 0.6574, 0.3215, 0.9983], ["Ga", 0.8309, 0.6646, 0.007], ["Ga", 0.8286, 0.1541, 0.9954], ["N", 0.1681, 0.662, 0.0129], ["N", 0.3323, 0.9966, 0.0146], ["N", 0.1659, 0.1642, 0.0142], ["N", 0.3316, 0.4937, 0.013], ["N", 0.4944, 0.8255, 0.0133], ["N", 0.4979, 0.3287, 0.0135], ["N", 0.6618, 0.6582, 0.0146], ["N", 0.833, 0.9954, 0.0147], ["N", 0.6676, 0.1623, 0.013], ["N", 0.8296, 0.4936, 0.0122], ["N", 0.0008, 0.8271, 0.015], ["N", 0.9948, 0.3246, 0.0126], ["Ga", 0.1698, 0.6682, 0.0553], ["Ga", 0.3342, 0.0008, 0.0555], ["Ga", 0.1679, 0.1677, 0.0555], ["Ga", 0.3332, 0.4997, 0.0545], ["Ga", 0.4981, 0.8323, 0.0549], ["Ga", 0.4992, 0.3329, 0.0549], ["Ga", 0.6636, 0.6652, 0.0564], ["Ga", 0.8332, 0.0005, 0.0557], ["Ga", 0.6671, 0.1655, 0.0545], ["Ga", 0.8313, 0.4972, 0.0564], ["Ga", 0.0021, 0.8344, 0.0566], ["Ga", 0.9991, 0.3291, 0.0552], ["N", 0.0, 0.5, 0.0693], ["N", 0.1667, 0.8333, 0.0693], ["N", 0.0, 0.0, 0.0693], ["N", 0.1667, 0.3333, 0.0693], ["N", 0.3333, 0.6667, 0.0693], ["N", 0.3333, 0.1667, 0.0693], ["N", 0.5, 0.5, 0.0693], ["N", 0.6667, 0.8333, 0.0693], ["N", 0.5, 0.0, 0.0693], ["N", 0.6667, 0.3333, 0.0693], ["N", 0.8333, 0.6667, 0.0693], ["N", 0.8333, 0.1667, 0.0693], ["Ga", 0.0, 0.5, 0.1113], ["Ga", 0.1667, 0.8333, 0.1113], ["Ga", 0.0, 0.0, 0.1113], ["Ga", 0.1667, 0.3333, 0.1113], ["Ga", 0.3333, 0.6667, 0.1113], ["Ga", 0.3333, 0.1667, 0.1113], ["Ga", 0.5, 0.5, 0.1113], ["Ga", 0.6667, 0.8333, 0.1113], ["Ga", 0.5, 0.0, 0.1113], ["Ga", 0.6667, 0.3333, 0.1113], ["Ga", 0.8333, 0.6667, 0.1113], ["Ga", 0.8333, 0.1667, 0.1113], ["N", 0.1667, 0.6667, 0.125], ["N", 0.3333, 1.0, 0.125], ["N", 0.1667, 0.1667, 0.125], ["N", 0.3333, 0.5, 0.125], ["N", 0.5, 0.8333, 0.125], ["N", 0.5, 0.3333, 0.125], ["N", 0.6667, 0.6667, 0.125], ["N", 0.8333, 1.0, 0.125], ["N", 0.6667, 0.1667, 0.125], ["N", 0.8333, 0.5, 0.125], ["N", 0.0, 0.8333, 0.125], ["N", 1.0, 0.3333, 0.125], ["Ga", 0.1667, 0.6667, 0.1669], ["Ga", 0.3333, 1.0, 0.1669], ["Ga", 0.1667, 0.1667, 0.1669], ["Ga", 0.3333, 0.5, 0.1669], ["Ga", 0.5, 0.8333, 0.1669], ["Ga", 0.5, 0.3333, 0.1669], ["Ga", 0.6667, 0.6667, 0.1669], ["Ga", 0.8333, 1.0, 0.1669], ["Ga", 0.6667, 0.1667, 0.1669], ["Ga", 0.8333, 0.5, 0.1669], ["Ga", 0.0, 0.8333, 0.1669], ["Ga", 1.0, 0.3333, 0.1669], ["N", 0.0, 0.5, 0.1806], ["N", 0.1667, 0.8333, 0.1806], ["N", 0.0, 0.0, 0.1806], ["N", 0.1667, 0.3333, 0.1806], ["N", 0.3333, 0.6667, 0.1806], ["N", 0.3333, 0.1667, 0.1806], ["N", 0.5, 0.5, 0.1806], ["N", 0.6667, 0.8333, 0.1806], ["N", 0.5, 0.0, 0.1806], ["N", 0.6667, 0.3333, 0.1806], ["N", 0.8333, 0.6667, 0.1806], ["N", 0.8333, 0.1667, 0.1806], ["Ga", 0.0, 0.5, 0.2225], ["Ga", 0.1667, 0.8333, 0.2225], ["Ga", 0.0, 0.0, 0.2225], ["Ga", 0.1667, 0.3333, 0.2225], ["Ga", 0.3333, 0.6667, 0.2225], ["Ga", 0.3333, 0.1667, 0.2225], ["Ga", 0.5, 0.5, 0.2225], ["Ga", 0.6667, 0.8333, 0.2225], ["Ga", 0.5, 0.0, 0.2225], ["Ga", 0.6667, 0.3333, 0.2225], ["Ga", 0.8333, 0.6667, 0.2225], ["Ga", 0.8333, 0.1667, 0.2225], ["N", 0.1667, 0.6667, 0.2362], ["N", 0.3333, 1.0, 0.2362], ["N", 0.1667, 0.1667, 0.2362], ["N", 0.3333, 0.5, 0.2362], ["N", 0.5, 0.8333, 0.2362], ["N", 0.5, 0.3333, 0.2362], ["N", 0.6667, 0.6667, 0.2362], ["N", 0.8333, 1.0, 0.2362], ["N", 0.6667, 0.1667, 0.2362], ["N", 0.8333, 0.5, 0.2362], ["N", 0.0, 0.8333, 0.2362], ["N", 1.0, 0.3333, 0.2362], ["H", 0.3333, 1.0, 0.2581], ["H", 0.1667, 0.1667, 0.2581], ["H", 0.3333, 0.5, 0.2581], ["H", 0.5, 0.8333, 0.2581], ["H", 0.6667, 0.6667, 0.2581], ["H", 0.6667, 0.1667, 0.2581], ["H", 0.8333, 0.5, 0.2581], ["H", 0.0, 0.8333, 0.2581], ["H", 1.0, 0.3333, 0.2581], ["N", 0.6534, 0.0562, 0.636], ["Zr", 0.6618, 0.672, 0.6686], ["O", 0.2871, 0.8397, 0.8515], ["O", 0.5982, 0.4414, 0.9038], ["O", 0.8321, 0.8259, 0.69], ["O", 0.5029, 0.8334, 0.9153], ["O", 0.1778, 0.0801, 0.7845], ["O", 0.8026, 0.1825, 0.7734], ["O", 0.3691, 0.9166, 0.6773], ["O", 0.7309, 0.3553, 0.6398], ["O", 0.8138, 0.0153, 0.7306], ["O", 0.2293, 0.0962, 0.8495], ["O", 0.4879, 0.9698, 0.7855], ["Sc", 0.6598, 0.154, 0.9379], ["O", 0.0982, 0.2569, 0.8159], ["Zr", 0.8461, 0.961, 0.9406], ["O", 0.6066, 0.861, 0.8325], ["O", 0.6196, 0.7735, 0.6382], ["Sc", 0.8608, 0.39, 0.7668], ["O", 0.5222, 0.0773, 0.8461], ["O", 0.3347, 0.4165, 0.8436], ["Zr", 0.531, 0.688, 0.932], ["O", 0.1854, 0.8202, 0.7817], ["O", 0.0003, 0.9707, 0.964], ["Sc", 0.7083, 0.2034, 0.6701], ["Sc", 0.7367, 0.5786, 0.7783], ["Sc", 0.0961, 0.4197, 0.6696], ["Zr", 0.3532, 0.043, 0.8768], ["O", 0.019, 0.5601, 0.7421], ["O", 0.914, 0.9293, 0.8556], ["O", 0.5358, 0.1358, 0.7444], ["Sc", 0.6093, 0.2591, 0.8223], ["Sc", 0.2022, 0.4667, 0.8246], ["O", 0.0426, 0.492, 0.7952], ["Sc", 0.5856, 0.4142, 0.7153], ["O", 0.0224, 0.7212, 0.6848], ["O", 0.369, 0.2707, 0.7181], ["Zr", 0.9278, 0.5408, 0.8289], ["O", 0.9097, 0.2636, 0.6848], ["Sc", 0.8623, 0.5431, 0.657], ["N", 0.334, 0.6428, 0.9549], ["Sc", 0.962, 0.141, 0.7864], ["O", 0.236, 0.6093, 0.6873], ["Sc", 0.967, 0.3749, 0.8841], ["O", 0.5272, 0.3282, 0.8514], ["O", 0.4431, 0.2089, 0.7978], ["Zr", 0.0184, 0.8688, 0.7827], ["Sc", 0.4694, 0.6298, 0.7761], ["O", 0.7344, 0.7827, 0.9137], ["Zr", 0.4306, 0.0733, 0.7068], ["O", 0.6283, 0.6461, 0.7986], ["Sc", 0.3493, 0.035, 0.7709], ["Zr", 0.015, 0.907, 0.6671], ["O", 0.5718, 0.2589, 0.6881], ["Sc", 0.7281, 0.8051, 0.731], ["O", 0.1072, 0.5409, 0.9088], ["O", 0.3484, 0.4025, 0.7851], ["O", 0.8079, 0.3666, 0.8529], ["O", 0.799, 0.2943, 0.9083], ["Sc", 0.5348, 0.8836, 0.6642], ["O", 0.5165, 0.1552, 0.9065], ["O", 0.6797, 0.8087, 0.9642], ["O", 0.7467, 0.4576, 0.7422], ["Zr", 0.1985, 0.739, 0.6633], ["Sc", 0.1734, 0.9959, 0.9358], ["O", 0.5593, 0.5674, 0.7381], ["Sc", 0.6617, 0.3233, 0.8851], ["O", 0.6077, 0.0375, 0.7009], ["O", 0.8146, 0.6752, 0.6382], ["O", 0.1882, 0.3426, 0.6435], ["N", 0.8786, 0.7579, 0.7504], ["O", 0.9065, 0.7059, 0.8093], ["Sc", 0.9808, 0.1552, 0.7094], ["O", 0.2741, 0.1573, 0.9038], ["O", 0.359, 0.7564, 0.6367], ["Zr", 0.2957, 0.2805, 0.6742], ["O", 0.3211, 0.1583, 0.9607], ["Sc", 0.5068, 0.4869, 0.8703], ["O", 0.6359, 0.3031, 0.9593], ["N", 0.2938, 0.5528, 0.7467], ["O", 0.6886, 0.6611, 0.8592], ["O", 0.4918, 0.9948, 0.9609], ["Zr", 0.6415, 0.0273, 0.7499], ["Sc", 0.1053, 0.1227, 0.88], ["Zr", 0.2971, 0.2409, 0.8174], ["O", 0.746, 0.5522, 0.6899], ["O", 0.999, 0.9682, 0.9093], ["O", 0.5665, 0.7571, 0.694], ["Sc", 0.3827, 0.5867, 0.7065], ["O", 0.1085, 0.0914, 0.6885], ["Sc", 0.9101, 0.6366, 0.7222], ["O", 0.8849, 0.9438, 0.7947], ["Zr", 0.2682, 0.3466, 0.7464], ["O", 0.9626, 0.9898, 0.6373], ["O", 0.5017, 0.4886, 0.9587], ["Zr", 0.2131, 0.4546, 0.927], ["Zr", 0.1857, 0.6412, 0.7689], ["O", 0.3965, 0.5209, 0.9054], ["O", 0.4724, 0.4867, 0.6775], ["O", 0.0921, 0.5222, 0.851], ["Sc", 0.4766, 0.3148, 0.9366], ["O", 0.3348, 0.1884, 0.6427], ["N", 0.7688, 0.429, 0.7994], ["Zr", 0.4522, 0.8873, 0.8252], ["O", 0.2673, 0.9727, 0.7318], ["O", 0.198, 0.3617, 0.7011], ["Sc", 0.346, 0.8334, 0.9381], ["O", 0.1809, 0.8416, 0.9611], ["Zr", 0.8635, 0.7801, 0.8826], ["Sc", 0.1521, 0.7078, 0.8804], ["O", 0.0806, 0.2851, 0.8938], ["O", 0.0642, 0.2225, 0.749], ["O", 0.5808, 0.8224, 0.7548], ["N", 0.8097, 0.1121, 0.9561], ["N", 0.238, 0.8867, 0.9055], ["O", 0.331, 0.6615, 0.803], ["N", 0.0415, 0.5403, 0.6433], ["Sc", 0.7467, 0.8079, 0.8259], ["O", 0.1387, 0.8616, 0.6385], ["O", 0.9581, 0.6652, 0.8689], ["O", 0.1511, 0.3293, 0.9597]]}, "definitions": "The barrier for holes is the channel's valence edge less the insulator's, and that for electrons is the insulator's conduction edge less the channel's. By our own rule, the glass's valence edge passes over one filled level for every 20 anions, which in oxides usually puts it 0.2 to 0.7 eV under the highest, and with nitrogen can put it further. Its conduction edge passes over up to as many empty levels that are spread over fewer than ten atoms.", "run_times": ["r²SCAN and HSE06 on the channel's crystal (4 atoms): 11 s on 16 vCPUs (Intel Xeon).", "melt, quench and vibrations of the glass with PET-MAD, 6 runs (105 atoms): 2,000 to 2,181 s each on 4 vCPUs (AMD EPYC).", "r²SCAN relaxation of the glass in the DFT code, 6 runs (105 atoms): 146 to 685 s each on 16 vCPUs (AMD EPYC, Intel Xeon).", "levels of the glass in the DFT code, once with HSE06 and twice with dielectric-dependent PBE0, 6 runs (105 atoms): 254 to 1,085 s each on 16 vCPUs (AMD EPYC, Intel Xeon).", "melt and quench of the insulator on the channel with PET-MAD, 10 runs (289 atoms): 941 to 1,762 s each on 16 vCPUs (AMD EPYC, Intel Xeon).", "r²SCAN relaxation of the stack in the DFT code, 10 runs (379 atoms): 388 to 1,444 s each on 16 vCPUs (AMD EPYC, Intel Xeon)."]}